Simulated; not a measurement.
{"series": "infrared bands: recombinative desorption, as the reaction changes (crystal: Si; face: (111); cover of the other sites: H; site: two neighbouring top atoms; site's atoms: Ge and Ge)", "what_changes": "the reaction", "about": "These values are gathered from the members' own records, and the series may have further members that aren't given here. A pair of members is compared in the methods that have both. The methods disagree on it if two put it in opposite orders, each by more than any stated margin, and it's otherwise too close to tell if one is within that margin. Signs are counted likewise. A percentage is null where the mean size is within the margin. Agreement between methods doesn't show that they're right.", "quantities": [{"quantity": "the harmonic wavenumber of the mean A–H stretch of AH, before the step, in cm⁻¹", "methods_and_checks": ["Plane-wave PAW DFT on slabs in VASP 6.6.1, with each method's force constants at its own minimum, for the atoms around the named group alone. In the quantity's name, M stands for an added group's central atom, A for one of the face's own atoms other than C, N, O or a chalcogen, and Hal for a halogen. A mean is over r²SCAN+rVV10's modes of that motion, by our code's assignment, whatever their phase or intensity, so neither it nor a highest mode need be where a member's band peaks. The other methods' modes are matched to those. Anharmonicity, which these values lack, lowers a stretch of H by about 4%, or more if it's hydrogen-bonded. Against 31 measured bands of groups on semiconductors, r²SCAN+rVV10's wavenumbers (with anharmonicity for stretches of H, and otherwise harmonic) are a median 0.6% off, or 12 cm⁻¹, with 12 too high. 30 are within 6%, and the worst is 7% off. Of 23 differences of 20 cm⁻¹ or more between like bands, 23 have the right sign, and their median error is 30%. That passed our marks, which were a median of 2.5%, nine in ten within 6%, four signs in five, and differences to 50%."], "members": [{"member": "Cl* + H* → HCl(g), at two neighbouring top atoms (Ge–Cl and Ge–H)", "note": "Here it's the mean Ge–H stretch of GeH on three Si.", "r²SCAN+rVV10": 2078.0, "rev-vdW-DF2": 1989.0, "PBEsol": 2020.0}, {"member": "H* + H* → H₂(g), at two neighbouring top atoms (Ge–H and Ge–H)", "note": "Here it's the mean Ge–H stretch of GeH on three Si.", "r²SCAN+rVV10": 2057.0, "rev-vdW-DF2": 1972.0, "PBEsol": 2005.0}], "agreement": {"margin": 10.0, "all methods": {"on_each_member's_sign": {"agree": 2, "disagree": 0}, "on_each_pair's_order": {"agree": 1, "disagree": 0}}, "rev-vdW-DF2 against r²SCAN+rVV10": {"on_each_member's_sign": {"agree": 2, "disagree": 0}, "on_each_pair's_order": {"agree": 1, "disagree": 0}, "mean_difference": -87.0, "mean_absolute_difference_as_percent_of_the_mean_size": 4.2, "mean_absolute_difference_in_changes_between_members_as_percent_of_their_mean_size": 19.0}, "PBEsol against r²SCAN+rVV10": {"on_each_member's_sign": {"agree": 2, "disagree": 0}, "on_each_pair's_order": {"agree": 1, "disagree": 0}, "mean_difference": -55.0, "mean_absolute_difference_as_percent_of_the_mean_size": 2.7, "mean_absolute_difference_in_changes_between_members_as_percent_of_their_mean_size": 28.6}}}]}